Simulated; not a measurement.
{"material": "amorphous Sc₀.₈Hf₀.₂O₀.₉₇N₀.₄₂ on 4H-SiC", "family": "amorphous insulators on GaN and silicon carbide", "design": {"channel": "4H-SiC", "host": "Sc", "guest": "Hf", "share": 0.2, "nitrogen": 0.3}, "what": "one periodic stack of amorphous Sc₀.₈Hf₀.₂O₀.₉₇N₀.₄₂ and 4H-SiC(0001), with two interfaces", "formula": "Hf9Sc36C120H24N22O51Si120", "method": "Quenched from the melt with the learned potential PET-MAD, and partly relaxed in r²SCAN with the channel's inner planes held. The barriers use this stack's line-up, HSE06 edges for the channel, and dielectric-dependent PBE0 edges for the vibrating glass. The channel is two mirrored halves, whose backs are capped with hydrogen and face each other across a gap.", "check_against_measurements": {"summary": "Barriers for holes were compared with 18 photoemission values from three groups, mostly of simple oxides on GaN. A change of insulator within one group's values was 0.63 eV off, against 1.03 eV for predicting no change, but among the metal oxides alone it was hardly better than predicting no change. Barriers for electrons failed the same check (1.6 eV off, no better than no change), and oxynitrides, the interface's own dipole and the other properties are unchecked.", "properties": {"barrier for holes": {"bar": "missed, with an error in a change of 0.63 eV, where 0.5 was allowed and predicting no change gives 1.03", "least_change_taken_as_resolved": "0.65 eV"}}, "failed": {"barrier for electrons": "an error in a change of 1.63 eV, against a bar of 0.50 and 1.60 for predicting no change"}}, "known_limit": "Against 12 measured cases on GaN and SiC, ten of this method's conduction edges were within about 0.8 eV, as often high as low. MgO's was about 3 eV too low, and that of an oxide of Al and Ti 1.5 eV too high. So a change in the barrier for electrons between insulators was no better than predicting none.", "caveats": ["By our own rule, a cell is partly crystallised if its cations' strongest Bragg peak is over half a perfect crystal's. Glassy ones have 0.15 to 0.4 of it, and some lie between.", "The hybrid's gaps of these glasses can miss those of real films by about 2 eV either way. Silica's is 9.9 eV against a measured 8.9 (Afanas'ev and Stesmans, 2000), and MgO's barriers on GaN are 2.3 eV for holes and 0.1 for electrons, against a measured 1.2 and 2.8 (Supardan and colleagues, 2019)."], "quench_ps": 13.8, "partly_crystallised": false, "strongest_bragg_peak_of_the_cations": 0.466, "barriers_ev": {"electrons": 0.431, "holes": 0.506}, "r2scan_gap_at_one_k_point_ev": 1.753, "largest_force_left_ev_angstrom": 0.034, "structure_from_learned_potential": {"lattice_angstrom": [[9.228, 5.328, 0.0], [-9.228, 5.328, 0.0], [0.0, 0.0, 46.371]], "sites_fractional": [["Si", 0.9984, 0.5057, 0.5912], ["Si", 0.1642, 0.8375, 0.5915], ["Si", 0.9981, 0.0053, 0.5902], ["Si", 0.1661, 0.3401, 0.5903], ["Si", 0.3319, 0.6713, 0.5912], ["Si", 0.3323, 0.1709, 0.5905], ["Si", 0.4977, 0.5042, 0.5907], ["Si", 0.6652, 0.839, 0.5913], ["Si", 0.4984, 0.0037, 0.5915], ["Si", 0.6635, 0.3385, 0.5912], ["Si", 0.8304, 0.6708, 0.5908], ["Si", 0.8306, 0.171, 0.5903], ["C", 0.1648, 0.6712, 0.578], ["C", 0.3307, 0.0024, 0.5778], ["C", 0.1654, 0.1717, 0.5777], ["C", 0.3314, 0.5048, 0.5774], ["C", 0.4976, 0.8365, 0.5777], ["C", 0.4975, 0.3366, 0.5771], ["C", 0.6657, 0.6712, 0.5775], ["C", 0.833, 0.0055, 0.5771], ["C", 0.6649, 0.1709, 0.5776], ["C", 0.8326, 0.5049, 0.5778], ["C", 0.9983, 0.8374, 0.578], ["C", 0.9982, 0.3384, 0.5777], ["Si", 0.1664, 0.6676, 0.5368], ["Si", 0.333, 0.0001, 0.5368], ["Si", 0.1666, 0.1677, 0.5366], ["Si", 0.3332, 0.501, 0.5366], ["Si", 0.4994, 0.8337, 0.5369], ["Si", 0.4996, 0.3336, 0.5366], ["Si", 0.6666, 0.6673, 0.5368], ["Si", 0.8331, 0.0009, 0.5365], ["Si", 0.6662, 0.1671, 0.5368], ["Si", 0.8331, 0.5008, 0.5368], ["Si", 0.9996, 0.8338, 0.5367], ["Si", 0.9995, 0.3342, 0.5366], ["C", 0.1667, 0.5, 0.5232], ["C", 0.3333, 0.8333, 0.5232], ["C", 0.1667, 1.0, 0.5232], ["C", 0.3333, 0.3333, 0.5232], ["C", 0.5, 0.6667, 0.5232], ["C", 0.5, 0.1667, 0.5232], ["C", 0.6667, 0.5, 0.5232], ["C", 0.8333, 0.8333, 0.5232], ["C", 0.6667, 1.0, 0.5232], ["C", 0.8333, 0.3333, 0.5232], ["C", 0.0, 0.6667, 0.5232], ["C", 0.0, 0.1667, 0.5232], ["Si", 0.1667, 0.5, 0.4824], ["Si", 0.3333, 0.8333, 0.4824], ["Si", 0.1667, 1.0, 0.4824], ["Si", 0.3333, 0.3333, 0.4824], ["Si", 0.5, 0.6667, 0.4824], ["Si", 0.5, 0.1667, 0.4824], ["Si", 0.6667, 0.5, 0.4824], ["Si", 0.8333, 0.8333, 0.4824], ["Si", 0.6667, 1.0, 0.4824], ["Si", 0.8333, 0.3333, 0.4824], ["Si", 0.0, 0.6667, 0.4824], ["Si", 0.0, 0.1667, 0.4824], ["C", 0.1667, 0.6667, 0.4688], ["C", 0.3333, 0.0, 0.4688], ["C", 0.1667, 0.1667, 0.4688], ["C", 0.3333, 0.5, 0.4688], ["C", 0.5, 0.8333, 0.4688], ["C", 0.5, 0.3333, 0.4688], ["C", 0.6667, 0.6667, 0.4688], ["C", 0.8333, 0.0, 0.4688], ["C", 0.6667, 0.1667, 0.4688], ["C", 0.8333, 0.5, 0.4688], ["C", 0.0, 0.8333, 0.4688], ["C", 0.0, 0.3333, 0.4688], ["Si", 0.1667, 0.6667, 0.4281], ["Si", 0.3333, 0.0, 0.4281], ["Si", 0.1667, 0.1667, 0.4281], ["Si", 0.3333, 0.5, 0.4281], ["Si", 0.5, 0.8333, 0.4281], ["Si", 0.5, 0.3333, 0.4281], ["Si", 0.6667, 0.6667, 0.4281], ["Si", 0.8333, 0.0, 0.4281], ["Si", 0.6667, 0.1667, 0.4281], ["Si", 0.8333, 0.5, 0.4281], ["Si", 0.0, 0.8333, 0.4281], ["Si", 0.0, 0.3333, 0.4281], ["C", 1.0, 0.5, 0.4146], ["C", 0.1667, 0.8333, 0.4146], ["C", 0.0, 0.0, 0.4146], ["C", 0.1667, 0.3333, 0.4146], ["C", 0.3333, 0.6667, 0.4146], ["C", 0.3333, 0.1667, 0.4146], ["C", 0.5, 0.5, 0.4146], ["C", 0.6667, 0.8333, 0.4146], ["C", 0.5, 1.0, 0.4146], ["C", 0.6667, 0.3333, 0.4146], ["C", 0.8333, 0.6667, 0.4146], ["C", 0.8333, 0.1667, 0.4146], ["Si", 1.0, 0.5, 0.3738], ["Si", 0.1667, 0.8333, 0.3738], ["Si", 0.0, 0.0, 0.3738], ["Si", 0.1667, 0.3333, 0.3738], ["Si", 0.3333, 0.6667, 0.3738], ["Si", 0.3333, 0.1667, 0.3738], ["Si", 0.5, 0.5, 0.3738], ["Si", 0.6667, 0.8333, 0.3738], ["Si", 0.5, 1.0, 0.3738], ["Si", 0.6667, 0.3333, 0.3738], ["Si", 0.8333, 0.6667, 0.3738], ["Si", 0.8333, 0.1667, 0.3738], ["C", 0.1667, 0.6667, 0.3602], ["C", 0.3333, 0.0, 0.3602], ["C", 0.1667, 0.1667, 0.3602], ["C", 0.3333, 0.5, 0.3602], ["C", 0.5, 0.8333, 0.3602], ["C", 0.5, 0.3333, 0.3602], ["C", 0.6667, 0.6667, 0.3602], ["C", 0.8333, 0.0, 0.3602], ["C", 0.6667, 0.1667, 0.3602], ["C", 0.8333, 0.5, 0.3602], ["C", 0.0, 0.8333, 0.3602], ["C", 0.0, 0.3333, 0.3602], ["H", 0.1667, 0.6667, 0.3371], ["H", 0.3333, 0.0, 0.3371], ["H", 0.1667, 0.1667, 0.3371], ["H", 0.3333, 0.5, 0.3371], ["H", 0.5, 0.8333, 0.3371], ["H", 0.5, 0.3333, 0.3371], ["H", 0.6667, 0.6667, 0.3371], ["H", 0.8333, 0.0, 0.3371], ["H", 0.6667, 0.1667, 0.3371], ["H", 0.8333, 0.5, 0.3371], ["H", 0.0, 0.8333, 0.3371], ["H", 0.0, 0.3333, 0.3371], ["Si", 0.0026, 0.503, 0.9999], ["Si", 0.1683, 0.8336, 0.9992], ["Si", 0.9992, 0.9998, 0.9994], ["Si", 0.1678, 0.3345, 0.0002], ["Si", 0.3351, 0.668, 0.9991], ["Si", 0.3352, 0.1674, 0.0001], ["Si", 0.4991, 0.5006, 0.9982], ["Si", 0.6678, 0.8331, 0.9988], ["Si", 0.5019, 0.0009, 0.9997], ["Si", 0.6669, 0.3339, 0.0013], ["Si", 0.8347, 0.6687, 0.9997], ["Si", 0.8352, 0.1677, 0.9997], ["C", 0.1685, 0.668, 0.0136], ["C", 0.3346, 0.0009, 0.0134], ["C", 0.1668, 0.1666, 0.0127], ["C", 0.3336, 0.5004, 0.0131], ["C", 0.5024, 0.8339, 0.013], ["C", 0.4998, 0.3345, 0.0135], ["C", 0.6672, 0.6672, 0.0126], ["C", 0.8335, 0.9998, 0.0129], ["C", 0.6689, 0.1676, 0.0135], ["C", 0.8348, 0.5019, 0.0131], ["C", 0.0009, 0.8346, 0.0129], ["C", 0.001, 0.3345, 0.0131], ["Si", 0.1672, 0.667, 0.0541], ["Si", 0.3335, 0.0, 0.0541], ["Si", 0.1667, 0.1665, 0.0541], ["Si", 0.3334, 0.5002, 0.054], ["Si", 0.5004, 0.8332, 0.054], ["Si", 0.4997, 0.3336, 0.0543], ["Si", 0.6666, 0.6668, 0.0539], ["Si", 0.833, 0.9995, 0.0541], ["Si", 0.667, 0.1666, 0.0543], ["Si", 0.8338, 0.5007, 0.0543], ["Si", 0.0001, 0.8336, 0.054], ["Si", 0.0003, 0.3337, 0.0542], ["C", 0.1667, 0.5, 0.0678], ["C", 0.3333, 0.8333, 0.0678], ["C", 0.1667, 1.0, 0.0678], ["C", 0.3333, 0.3333, 0.0678], ["C", 0.5, 0.6667, 0.0678], ["C", 0.5, 0.1667, 0.0678], ["C", 0.6667, 0.5, 0.0678], ["C", 0.8333, 0.8333, 0.0678], ["C", 0.6667, 1.0, 0.0678], ["C", 0.8333, 0.3333, 0.0678], ["C", 0.0, 0.6667, 0.0678], ["C", 0.0, 0.1667, 0.0678], ["Si", 0.1667, 0.5, 0.1086], ["Si", 0.3333, 0.8333, 0.1086], ["Si", 0.1667, 1.0, 0.1086], ["Si", 0.3333, 0.3333, 0.1086], ["Si", 0.5, 0.6667, 0.1086], ["Si", 0.5, 0.1667, 0.1086], ["Si", 0.6667, 0.5, 0.1086], ["Si", 0.8333, 0.8333, 0.1086], ["Si", 0.6667, 1.0, 0.1086], ["Si", 0.8333, 0.3333, 0.1086], ["Si", 0.0, 0.6667, 0.1086], ["Si", 0.0, 0.1667, 0.1086], ["C", 0.1667, 0.6667, 0.1222], ["C", 0.3333, 0.0, 0.1222], ["C", 0.1667, 0.1667, 0.1222], ["C", 0.3333, 0.5, 0.1222], ["C", 0.5, 0.8333, 0.1222], ["C", 0.5, 0.3333, 0.1222], ["C", 0.6667, 0.6667, 0.1222], ["C", 0.8333, 0.0, 0.1222], ["C", 0.6667, 0.1667, 0.1222], ["C", 0.8333, 0.5, 0.1222], ["C", 0.0, 0.8333, 0.1222], ["C", 0.0, 0.3333, 0.1222], ["Si", 0.1667, 0.6667, 0.1629], ["Si", 0.3333, 0.0, 0.1629], ["Si", 0.1667, 0.1667, 0.1629], ["Si", 0.3333, 0.5, 0.1629], ["Si", 0.5, 0.8333, 0.1629], ["Si", 0.5, 0.3333, 0.1629], ["Si", 0.6667, 0.6667, 0.1629], ["Si", 0.8333, 0.0, 0.1629], ["Si", 0.6667, 0.1667, 0.1629], ["Si", 0.8333, 0.5, 0.1629], ["Si", 0.0, 0.8333, 0.1629], ["Si", 0.0, 0.3333, 0.1629], ["C", 1.0, 0.5, 0.1764], ["C", 0.1667, 0.8333, 0.1764], ["C", 0.0, 0.0, 0.1764], ["C", 0.1667, 0.3333, 0.1764], ["C", 0.3333, 0.6667, 0.1764], ["C", 0.3333, 0.1667, 0.1764], ["C", 0.5, 0.5, 0.1764], ["C", 0.6667, 0.8333, 0.1764], ["C", 0.5, 1.0, 0.1764], ["C", 0.6667, 0.3333, 0.1764], ["C", 0.8333, 0.6667, 0.1764], ["C", 0.8333, 0.1667, 0.1764], ["Si", 1.0, 0.5, 0.2172], ["Si", 0.1667, 0.8333, 0.2172], ["Si", 0.0, 0.0, 0.2172], ["Si", 0.1667, 0.3333, 0.2172], ["Si", 0.3333, 0.6667, 0.2172], ["Si", 0.3333, 0.1667, 0.2172], ["Si", 0.5, 0.5, 0.2172], ["Si", 0.6667, 0.8333, 0.2172], ["Si", 0.5, 1.0, 0.2172], ["Si", 0.6667, 0.3333, 0.2172], ["Si", 0.8333, 0.6667, 0.2172], ["Si", 0.8333, 0.1667, 0.2172], ["C", 0.1667, 0.6667, 0.2308], ["C", 0.3333, 0.0, 0.2308], ["C", 0.1667, 0.1667, 0.2308], ["C", 0.3333, 0.5, 0.2308], ["C", 0.5, 0.8333, 0.2308], ["C", 0.5, 0.3333, 0.2308], ["C", 0.6667, 0.6667, 0.2308], ["C", 0.8333, 0.0, 0.2308], ["C", 0.6667, 0.1667, 0.2308], ["C", 0.8333, 0.5, 0.2308], ["C", 0.0, 0.8333, 0.2308], ["C", 0.0, 0.3333, 0.2308], ["H", 0.1667, 0.6667, 0.2539], ["H", 0.3333, 0.0, 0.2539], ["H", 0.1667, 0.1667, 0.2539], ["H", 0.3333, 0.5, 0.2539], ["H", 0.5, 0.8333, 0.2539], ["H", 0.5, 0.3333, 0.2539], ["H", 0.6667, 0.6667, 0.2539], ["H", 0.8333, 0.0, 0.2539], ["H", 0.6667, 0.1667, 0.2539], ["H", 0.8333, 0.5, 0.2539], ["H", 0.0, 0.8333, 0.2539], ["H", 0.0, 0.3333, 0.2539], ["O", 0.8356, 0.179, 0.6268], ["N", 0.4983, 0.0087, 0.6285], ["Sc", 0.8405, 0.7245, 0.7709], ["Sc", 0.7097, 0.8004, 0.8327], ["O", 0.89, 0.9162, 0.749], ["Sc", 0.6015, 0.2305, 0.8348], ["O", 0.8365, 0.6695, 0.9635], ["N", 0.5019, 0.3274, 0.9119], ["Hf", 0.3356, 0.835, 0.9382], ["O", 0.7303, 0.6378, 0.8473], ["O", 0.3387, 0.0131, 0.9158], ["O", 0.5097, 0.8524, 0.9134], ["Sc", 0.6802, 0.0085, 0.9376], ["O", 0.8409, 0.1618, 0.9642], ["Hf", 0.1854, 0.5105, 0.6564], ["O", 0.5142, 0.2074, 0.7352], ["Hf", 0.8384, 0.3437, 0.8875], ["N", 0.7612, 0.1752, 0.8548], ["Sc", 0.4974, 0.6622, 0.9334], ["O", 0.999, 0.3394, 0.6744], ["Sc", 0.8143, 0.8332, 0.6521], ["O", 0.5599, 0.8272, 0.8488], ["O", 0.666, 0.6524, 0.912], ["O", 0.8322, 0.6761, 0.6274], ["O", 0.387, 0.3814, 0.7379], ["N", 0.3369, 0.6695, 0.9621], ["O", 0.3263, 0.5055, 0.6843], ["Sc", 0.3946, 0.2311, 0.7698], ["N", 0.8261, 0.3651, 0.7355], ["O", 0.6752, 0.8357, 0.9623], ["N", 0.1805, 0.0831, 0.8538], ["N", 0.3372, 0.0179, 0.6785], ["Sc", 0.5066, 0.0435, 0.7102], ["O", 0.1584, 0.3462, 0.6264], ["Sc", 0.3227, 0.3252, 0.6993], ["Sc", 0.0697, 0.9443, 0.8215], ["Sc", 0.1611, 0.4721, 0.8738], ["O", 0.1419, 0.1537, 0.6796], ["N", 0.4978, 0.5006, 0.9616], ["O", 0.0237, 0.1843, 0.7284], ["Hf", 0.6528, 0.996, 0.6547], ["O", 0.9973, 0.0016, 0.9631], ["Sc", 0.5147, 0.5588, 0.7641], ["N", 0.4964, 0.8649, 0.683], ["O", 0.5288, 0.73, 0.7409], ["O", 0.5038, 0.3503, 0.6802], ["Sc", 0.332, 0.844, 0.6566], ["Sc", 0.6824, 0.4046, 0.7179], ["O", 0.3357, 0.1689, 0.9638], ["Sc", 0.9964, 0.6609, 0.9351], ["Sc", 0.8241, 0.3495, 0.6534], ["Sc", 0.9946, 0.1713, 0.9345], ["O", 0.0008, 0.5106, 0.6276], ["N", 0.1835, 0.1204, 0.791], ["Hf", 0.0064, 0.1039, 0.8698], ["Hf", 0.1655, 0.4977, 0.9369], ["O", 0.8439, 0.0164, 0.6777], ["N", 0.3249, 0.5021, 0.9104], ["Sc", 0.6689, 0.4984, 0.9396], ["Sc", 0.6369, 0.5121, 0.653], ["O", 0.7987, 0.3755, 0.8073], ["Sc", 0.9737, 0.0019, 0.7078], ["Sc", 0.8673, 0.5514, 0.8345], ["O", 0.8162, 0.5106, 0.6767], ["Sc", 0.8327, 0.8349, 0.9299], ["Sc", 0.1598, 0.9946, 0.9382], ["Sc", 0.0102, 0.1278, 0.7707], ["N", 0.6769, 0.8595, 0.6272], ["O", 0.002, 0.0109, 0.6265], ["Sc", 0.5077, 0.6962, 0.6988], ["N", 0.1187, 0.3054, 0.8448], ["O", 0.6712, 0.0527, 0.7345], ["O", 0.5217, 0.185, 0.7935], ["N", 0.6669, 0.183, 0.6795], ["Sc", 0.9895, 0.6762, 0.6589], ["O", 0.316, 0.6662, 0.627], ["Hf", 0.4969, 0.1817, 0.6534], ["O", 0.1636, 0.3317, 0.9637], ["O", 0.1659, 0.1605, 0.9125], ["Sc", 0.0053, 0.1795, 0.6512], ["O", 0.4453, 0.3249, 0.8517], ["O", 0.9935, 0.8539, 0.6778], ["O", 0.3263, 0.1623, 0.6262], ["O", 0.156, 0.8373, 0.6279], ["O", 0.8289, 0.4966, 0.9145], ["O", 0.4174, 0.4059, 0.7945], ["O", 0.9587, 0.7319, 0.804], ["O", 0.6789, 0.7454, 0.7882], ["Sc", 0.3388, 0.3405, 0.9339], ["O", 0.7086, 0.4004, 0.8622], ["Sc", 0.8565, 0.2275, 0.7141], ["Sc", 0.9156, 0.2831, 0.8259], ["N", 0.5066, 0.0048, 0.9629], ["O", 0.0089, 0.5079, 0.9644], ["O", 0.1558, 0.6619, 0.6746], ["O", 0.6635, 0.1593, 0.9121], ["N", 0.0177, 0.3413, 0.9069], ["Sc", 0.1724, 0.0113, 0.6551], ["Hf", 0.5204, 0.1777, 0.9374], ["Hf", 0.2711, 0.2698, 0.8266], ["O", 0.169, 0.6646, 0.9143], ["O", 0.4964, 0.5055, 0.6253], ["O", 0.6677, 0.6836, 0.679], ["N", 0.1684, 0.8337, 0.9624], ["N", 0.6614, 0.3464, 0.6278], ["N", 0.8459, 0.0097, 0.9085], ["Sc", 0.3533, 0.1459, 0.8804], ["O", 0.4622, 0.0656, 0.8595], ["N", 0.8305, 0.1287, 0.784], ["Sc", 0.7151, 0.2384, 0.7707], ["O", 0.66, 0.3325, 0.9656], ["Sc", 0.5906, 0.9859, 0.8734], ["Sc", 0.6949, 0.923, 0.7626], ["Sc", 0.5981, 0.4935, 0.8764], ["N", 0.9909, 0.4789, 0.8553], ["N", 0.91, 0.9787, 0.8352], ["O", 0.0037, 0.8332, 0.915], ["O", 0.6929, 0.5561, 0.7486]]}, "structure_after_r2scan": {"lattice_angstrom": [[9.228, 5.328, 0.0], [-9.228, 5.328, 0.0], [0.0, 0.0, 46.371]], "sites_fractional": [["Si", 0.9993, 0.5023, 0.5913], ["Si", 0.1653, 0.8338, 0.5913], ["Si", 0.9991, 0.0013, 0.5901], ["Si", 0.1672, 0.3366, 0.5903], ["Si", 0.3326, 0.6674, 0.5912], ["Si", 0.3335, 0.1677, 0.5907], ["Si", 0.4986, 0.5008, 0.5911], ["Si", 0.6663, 0.8352, 0.5914], ["Si", 0.4995, 0.0003, 0.5918], ["Si", 0.6643, 0.3348, 0.5917], ["Si", 0.8309, 0.6668, 0.5908], ["Si", 0.8318, 0.1675, 0.5904], ["C", 0.1657, 0.6679, 0.578], ["C", 0.3318, 0.9997, 0.5778], ["C", 0.1666, 0.1686, 0.5779], ["C", 0.3325, 0.5017, 0.5775], ["C", 0.4983, 0.8332, 0.5778], ["C", 0.4983, 0.3338, 0.5773], ["C", 0.6662, 0.6677, 0.5775], ["C", 0.834, 0.0025, 0.5771], ["C", 0.6659, 0.1678, 0.5777], ["C", 0.8331, 0.5015, 0.5779], ["C", 0.999, 0.8339, 0.578], ["C", 0.9992, 0.3354, 0.5778], ["Si", 0.1665, 0.667, 0.5369], ["Si", 0.3332, 0.9996, 0.5369], ["Si", 0.1668, 0.1672, 0.5367], ["Si", 0.3334, 0.5004, 0.5367], ["Si", 0.4995, 0.8331, 0.537], ["Si", 0.4998, 0.3332, 0.5368], ["Si", 0.6665, 0.6667, 0.5369], ["Si", 0.8333, 0.0004, 0.5366], ["Si", 0.6663, 0.1666, 0.5369], ["Si", 0.8331, 0.5001, 0.5369], ["Si", 0.9997, 0.8332, 0.5367], ["Si", 0.9996, 0.3337, 0.5367], ["C", 0.1667, 0.5, 0.5232], ["C", 0.3333, 0.8333, 0.5232], ["C", 0.1667, 1.0, 0.5232], ["C", 0.3333, 0.3333, 0.5232], ["C", 0.5, 0.6667, 0.5232], ["C", 0.5, 0.1667, 0.5232], ["C", 0.6667, 0.5, 0.5232], ["C", 0.8333, 0.8333, 0.5232], ["C", 0.6667, 1.0, 0.5232], ["C", 0.8333, 0.3333, 0.5232], ["C", 0.0, 0.6667, 0.5232], ["C", 0.0, 0.1667, 0.5232], ["Si", 0.1667, 0.5, 0.4824], ["Si", 0.3333, 0.8333, 0.4824], ["Si", 0.1667, 1.0, 0.4824], ["Si", 0.3333, 0.3333, 0.4824], ["Si", 0.5, 0.6667, 0.4824], ["Si", 0.5, 0.1667, 0.4824], ["Si", 0.6667, 0.5, 0.4824], ["Si", 0.8333, 0.8333, 0.4824], ["Si", 0.6667, 1.0, 0.4824], ["Si", 0.8333, 0.3333, 0.4824], ["Si", 0.0, 0.6667, 0.4824], ["Si", 0.0, 0.1667, 0.4824], ["C", 0.1667, 0.6667, 0.4688], ["C", 0.3333, 0.0, 0.4688], ["C", 0.1667, 0.1667, 0.4688], ["C", 0.3333, 0.5, 0.4688], ["C", 0.5, 0.8333, 0.4688], ["C", 0.5, 0.3333, 0.4688], ["C", 0.6667, 0.6667, 0.4688], ["C", 0.8333, 0.0, 0.4688], ["C", 0.6667, 0.1667, 0.4688], ["C", 0.8333, 0.5, 0.4688], ["C", 0.0, 0.8333, 0.4688], ["C", 0.0, 0.3333, 0.4688], ["Si", 0.1667, 0.6667, 0.4281], ["Si", 0.3333, 0.0, 0.4281], ["Si", 0.1667, 0.1667, 0.4281], ["Si", 0.3333, 0.5, 0.4281], ["Si", 0.5, 0.8333, 0.4281], ["Si", 0.5, 0.3333, 0.4281], ["Si", 0.6667, 0.6667, 0.4281], ["Si", 0.8333, 0.0, 0.4281], ["Si", 0.6667, 0.1667, 0.4281], ["Si", 0.8333, 0.5, 0.4281], ["Si", 0.0, 0.8333, 0.4281], ["Si", 0.0, 0.3333, 0.4281], ["C", 1.0, 0.5, 0.4146], ["C", 0.1667, 0.8333, 0.4146], ["C", 0.0, 0.0, 0.4146], ["C", 0.1667, 0.3333, 0.4146], ["C", 0.3333, 0.6667, 0.4146], ["C", 0.3333, 0.1667, 0.4146], ["C", 0.5, 0.5, 0.4146], ["C", 0.6667, 0.8333, 0.4146], ["C", 0.5, 1.0, 0.4146], ["C", 0.6667, 0.3333, 0.4146], ["C", 0.8333, 0.6667, 0.4146], ["C", 0.8333, 0.1667, 0.4146], ["Si", 1.0, 0.5, 0.3738], ["Si", 0.1667, 0.8333, 0.3738], ["Si", 0.0, 0.0, 0.3738], ["Si", 0.1667, 0.3333, 0.3738], ["Si", 0.3333, 0.6667, 0.3738], ["Si", 0.3333, 0.1667, 0.3738], ["Si", 0.5, 0.5, 0.3738], ["Si", 0.6667, 0.8333, 0.3738], ["Si", 0.5, 1.0, 0.3738], ["Si", 0.6667, 0.3333, 0.3738], ["Si", 0.8333, 0.6667, 0.3738], ["Si", 0.8333, 0.1667, 0.3738], ["C", 0.1667, 0.6667, 0.3602], ["C", 0.3333, 0.0, 0.3602], ["C", 0.1667, 0.1667, 0.3602], ["C", 0.3333, 0.5, 0.3602], ["C", 0.5, 0.8333, 0.3602], ["C", 0.5, 0.3333, 0.3602], ["C", 0.6667, 0.6667, 0.3602], ["C", 0.8333, 0.0, 0.3602], ["C", 0.6667, 0.1667, 0.3602], ["C", 0.8333, 0.5, 0.3602], ["C", 0.0, 0.8333, 0.3602], ["C", 0.0, 0.3333, 0.3602], ["H", 0.1667, 0.6667, 0.3371], ["H", 0.3333, 0.0, 0.3371], ["H", 0.1667, 0.1667, 0.3371], ["H", 0.3333, 0.5, 0.3371], ["H", 0.5, 0.8333, 0.3371], ["H", 0.5, 0.3333, 0.3371], ["H", 0.6667, 0.6667, 0.3371], ["H", 0.8333, 0.0, 0.3371], ["H", 0.6667, 0.1667, 0.3371], ["H", 0.8333, 0.5, 0.3371], ["H", 0.0, 0.8333, 0.3371], ["H", 0.0, 0.3333, 0.3371], ["Si", 0.0013, 0.5005, 0.0001], ["Si", 0.1674, 0.8308, 0.9992], ["Si", 0.9987, 0.9974, 0.9997], ["Si", 0.1672, 0.3319, 0.0004], ["Si", 0.3343, 0.6652, 0.9993], ["Si", 0.3348, 0.1651, 0.0002], ["Si", 0.4983, 0.4976, 0.9984], ["Si", 0.6674, 0.8304, 0.9994], ["Si", 0.5012, 0.998, 0.0001], ["Si", 0.6665, 0.3312, 0.0016], ["Si", 0.8341, 0.666, 0.9999], ["Si", 0.8349, 0.1651, 0.0001], ["C", 0.1676, 0.6656, 0.0137], ["C", 0.3338, 0.9987, 0.0134], ["C", 0.1665, 0.1645, 0.0128], ["C", 0.333, 0.4979, 0.0133], ["C", 0.5019, 0.8314, 0.0133], ["C", 0.4995, 0.332, 0.0137], ["C", 0.6668, 0.6647, 0.0128], ["C", 0.8333, 0.9977, 0.0132], ["C", 0.6687, 0.1655, 0.0137], ["C", 0.834, 0.4996, 0.0133], ["C", 0.0002, 0.8323, 0.013], ["C", 0.0006, 0.3326, 0.0132], ["Si", 0.1671, 0.6666, 0.054], ["Si", 0.3333, 0.9996, 0.054], ["Si", 0.1666, 0.1662, 0.0541], ["Si", 0.3333, 0.4997, 0.0539], ["Si", 0.5003, 0.8327, 0.054], ["Si", 0.4995, 0.3331, 0.0542], ["Si", 0.6664, 0.6663, 0.0538], ["Si", 0.833, 0.9991, 0.0541], ["Si", 0.6669, 0.1661, 0.0543], ["Si", 0.8336, 0.5003, 0.0542], ["Si", 0.9999, 0.8331, 0.054], ["Si", 0.0002, 0.3335, 0.0541], ["C", 0.1667, 0.5, 0.0678], ["C", 0.3333, 0.8333, 0.0678], ["C", 0.1667, 1.0, 0.0678], ["C", 0.3333, 0.3333, 0.0678], ["C", 0.5, 0.6667, 0.0678], ["C", 0.5, 0.1667, 0.0678], ["C", 0.6667, 0.5, 0.0678], ["C", 0.8333, 0.8333, 0.0678], ["C", 0.6667, 1.0, 0.0678], ["C", 0.8333, 0.3333, 0.0678], ["C", 0.0, 0.6667, 0.0678], ["C", 0.0, 0.1667, 0.0678], ["Si", 0.1667, 0.5, 0.1086], ["Si", 0.3333, 0.8333, 0.1086], ["Si", 0.1667, 1.0, 0.1086], ["Si", 0.3333, 0.3333, 0.1086], ["Si", 0.5, 0.6667, 0.1086], ["Si", 0.5, 0.1667, 0.1086], ["Si", 0.6667, 0.5, 0.1086], ["Si", 0.8333, 0.8333, 0.1086], ["Si", 0.6667, 1.0, 0.1086], ["Si", 0.8333, 0.3333, 0.1086], ["Si", 0.0, 0.6667, 0.1086], ["Si", 0.0, 0.1667, 0.1086], ["C", 0.1667, 0.6667, 0.1222], ["C", 0.3333, 0.0, 0.1222], ["C", 0.1667, 0.1667, 0.1222], ["C", 0.3333, 0.5, 0.1222], ["C", 0.5, 0.8333, 0.1222], ["C", 0.5, 0.3333, 0.1222], ["C", 0.6667, 0.6667, 0.1222], ["C", 0.8333, 0.0, 0.1222], ["C", 0.6667, 0.1667, 0.1222], ["C", 0.8333, 0.5, 0.1222], ["C", 0.0, 0.8333, 0.1222], ["C", 0.0, 0.3333, 0.1222], ["Si", 0.1667, 0.6667, 0.1629], ["Si", 0.3333, 0.0, 0.1629], ["Si", 0.1667, 0.1667, 0.1629], ["Si", 0.3333, 0.5, 0.1629], ["Si", 0.5, 0.8333, 0.1629], ["Si", 0.5, 0.3333, 0.1629], ["Si", 0.6667, 0.6667, 0.1629], ["Si", 0.8333, 0.0, 0.1629], ["Si", 0.6667, 0.1667, 0.1629], ["Si", 0.8333, 0.5, 0.1629], ["Si", 0.0, 0.8333, 0.1629], ["Si", 0.0, 0.3333, 0.1629], ["C", 1.0, 0.5, 0.1764], ["C", 0.1667, 0.8333, 0.1764], ["C", 0.0, 0.0, 0.1764], ["C", 0.1667, 0.3333, 0.1764], ["C", 0.3333, 0.6667, 0.1764], ["C", 0.3333, 0.1667, 0.1764], ["C", 0.5, 0.5, 0.1764], ["C", 0.6667, 0.8333, 0.1764], ["C", 0.5, 1.0, 0.1764], ["C", 0.6667, 0.3333, 0.1764], ["C", 0.8333, 0.6667, 0.1764], ["C", 0.8333, 0.1667, 0.1764], ["Si", 1.0, 0.5, 0.2172], ["Si", 0.1667, 0.8333, 0.2172], ["Si", 0.0, 0.0, 0.2172], ["Si", 0.1667, 0.3333, 0.2172], ["Si", 0.3333, 0.6667, 0.2172], ["Si", 0.3333, 0.1667, 0.2172], ["Si", 0.5, 0.5, 0.2172], ["Si", 0.6667, 0.8333, 0.2172], ["Si", 0.5, 1.0, 0.2172], ["Si", 0.6667, 0.3333, 0.2172], ["Si", 0.8333, 0.6667, 0.2172], ["Si", 0.8333, 0.1667, 0.2172], ["C", 0.1667, 0.6667, 0.2308], ["C", 0.3333, 0.0, 0.2308], ["C", 0.1667, 0.1667, 0.2308], ["C", 0.3333, 0.5, 0.2308], ["C", 0.5, 0.8333, 0.2308], ["C", 0.5, 0.3333, 0.2308], ["C", 0.6667, 0.6667, 0.2308], ["C", 0.8333, 0.0, 0.2308], ["C", 0.6667, 0.1667, 0.2308], ["C", 0.8333, 0.5, 0.2308], ["C", 0.0, 0.8333, 0.2308], ["C", 0.0, 0.3333, 0.2308], ["H", 0.1667, 0.6667, 0.2539], ["H", 0.3333, 0.0, 0.2539], ["H", 0.1667, 0.1667, 0.2539], ["H", 0.3333, 0.5, 0.2539], ["H", 0.5, 0.8333, 0.2539], ["H", 0.5, 0.3333, 0.2539], ["H", 0.6667, 0.6667, 0.2539], ["H", 0.8333, 0.0, 0.2539], ["H", 0.6667, 0.1667, 0.2539], ["H", 0.8333, 0.5, 0.2539], ["H", 0.0, 0.8333, 0.2539], ["H", 0.0, 0.3333, 0.2539], ["O", 0.837, 0.1721, 0.6269], ["N", 0.5003, 0.0025, 0.6289], ["Sc", 0.8493, 0.7098, 0.7699], ["Sc", 0.7188, 0.779, 0.8325], ["O", 0.898, 0.9033, 0.748], ["Sc", 0.616, 0.2012, 0.8338], ["O", 0.8355, 0.664, 0.9637], ["N", 0.5043, 0.3217, 0.9127], ["Hf", 0.3347, 0.8298, 0.9379], ["O", 0.7459, 0.6222, 0.8478], ["O", 0.3393, 0.009, 0.9164], ["O", 0.5098, 0.8459, 0.914], ["Sc", 0.6798, 0.0027, 0.9386], ["O", 0.8404, 0.1569, 0.9647], ["Hf", 0.1896, 0.5034, 0.6566], ["O", 0.5214, 0.1941, 0.7354], ["Hf", 0.8399, 0.3318, 0.8877], ["N", 0.7758, 0.1585, 0.8553], ["Sc", 0.4956, 0.6555, 0.9331], ["O", 0.0024, 0.3314, 0.6741], ["Sc", 0.816, 0.8246, 0.652], ["O", 0.5731, 0.8084, 0.8502], ["O", 0.6655, 0.6456, 0.9123], ["O", 0.8329, 0.669, 0.6274], ["O", 0.3888, 0.3644, 0.7385], ["N", 0.3356, 0.6653, 0.9623], ["O", 0.328, 0.4971, 0.6847], ["Sc", 0.4022, 0.215, 0.7708], ["N", 0.8336, 0.3489, 0.7352], ["O", 0.6748, 0.8311, 0.963], ["N", 0.1906, 0.0699, 0.8541], ["N", 0.3379, 0.0096, 0.6787], ["Sc", 0.5124, 0.0327, 0.7107], ["O", 0.1603, 0.34, 0.6264], ["Sc", 0.3222, 0.3157, 0.6999], ["Sc", 0.0784, 0.9289, 0.8217], ["Sc", 0.1644, 0.4561, 0.8748], ["O", 0.145, 0.1459, 0.6788], ["N", 0.496, 0.4953, 0.9617], ["O", 0.0331, 0.1742, 0.7276], ["Hf", 0.6546, 0.9884, 0.6543], ["O", 0.9975, 0.9977, 0.9635], ["Sc", 0.5218, 0.5415, 0.764], ["N", 0.4989, 0.8557, 0.6827], ["O", 0.5343, 0.7134, 0.7409], ["O", 0.5052, 0.3422, 0.6808], ["Sc", 0.3337, 0.8355, 0.6565], ["Sc", 0.689, 0.3892, 0.7177], ["O", 0.335, 0.1652, 0.964], ["Sc", 0.9934, 0.6553, 0.9343], ["Sc", 0.8265, 0.3417, 0.6533], ["Sc", 0.993, 0.1657, 0.9347], ["O", 0.0013, 0.5047, 0.6277], ["N", 0.1894, 0.1057, 0.7912], ["Hf", 0.0117, 0.0866, 0.8705], ["Hf", 0.1627, 0.4933, 0.9379], ["O", 0.847, 0.0092, 0.6777], ["N", 0.3212, 0.4964, 0.9113], ["Sc", 0.6672, 0.4935, 0.9401], ["Sc", 0.6375, 0.5041, 0.6534], ["O", 0.8076, 0.3519, 0.8063], ["Sc", 0.9791, 0.9903, 0.7071], ["Sc", 0.8708, 0.5305, 0.8327], ["O", 0.8195, 0.5022, 0.6768], ["Sc", 0.8299, 0.8279, 0.9306], ["Sc", 0.1597, 0.9905, 0.9384], ["Sc", 0.0199, 0.1138, 0.7694], ["N", 0.6787, 0.8517, 0.6275], ["O", 0.0033, 0.0037, 0.6264], ["Sc", 0.5105, 0.6866, 0.6989], ["N", 0.1218, 0.2867, 0.8458], ["O", 0.6775, 0.0373, 0.734], ["O", 0.5288, 0.1603, 0.793], ["N", 0.671, 0.1756, 0.6798], ["Sc", 0.9915, 0.6665, 0.6584], ["O", 0.3175, 0.6601, 0.627], ["Hf", 0.4976, 0.1746, 0.6541], ["O", 0.1619, 0.3275, 0.964], ["O", 0.1615, 0.1536, 0.9126], ["Sc", 0.0084, 0.172, 0.6509], ["O", 0.4451, 0.3242, 0.8544], ["O", 0.9963, 0.8451, 0.6773], ["O", 0.3301, 0.158, 0.6265], ["O", 0.1581, 0.8306, 0.6277], ["O", 0.8229, 0.4915, 0.9121], ["O", 0.4309, 0.3892, 0.7951], ["O", 0.9651, 0.7163, 0.8029], ["O", 0.6887, 0.7303, 0.7877], ["Sc", 0.3374, 0.3337, 0.9334], ["O", 0.7081, 0.3741, 0.8598], ["Sc", 0.8632, 0.2134, 0.713], ["Sc", 0.9274, 0.2679, 0.826], ["N", 0.5052, 0.999, 0.9632], ["O", 0.005, 0.5041, 0.9646], ["O", 0.1589, 0.6547, 0.6745], ["O", 0.6681, 0.1563, 0.9128], ["N", 0.018, 0.3365, 0.9078], ["Sc", 0.1747, 0.0032, 0.6544], ["Hf", 0.5226, 0.1725, 0.9379], ["Hf", 0.2784, 0.2571, 0.8276], ["O", 0.167, 0.6603, 0.915], ["O", 0.4984, 0.5011, 0.6258], ["O", 0.6726, 0.6766, 0.6793], ["N", 0.1671, 0.8288, 0.9624], ["N", 0.6626, 0.3394, 0.6284], ["N", 0.8407, 0.0028, 0.9091], ["Sc", 0.3671, 0.1363, 0.8798], ["O", 0.4765, 0.0513, 0.8607], ["N", 0.8382, 0.1073, 0.7839], ["Sc", 0.7225, 0.2179, 0.77], ["O", 0.6603, 0.3288, 0.966], ["Sc", 0.6067, 0.968, 0.8747], ["Sc", 0.7044, 0.9061, 0.7621], ["Sc", 0.6165, 0.481, 0.8774], ["N", 0.9959, 0.4661, 0.8549], ["N", 0.9171, 0.9532, 0.8374], ["O", 0.0022, 0.8301, 0.9153], ["O", 0.6983, 0.5369, 0.7486]]}, "definitions": "The barrier for holes is the channel's valence edge less the insulator's, and that for electrons is the insulator's conduction edge less the channel's. By our own rule, the glass's valence edge passes over one filled level for every 20 anions, which in oxides usually puts it 0.2 to 0.7 eV under the highest, and with nitrogen can put it further. Its conduction edge passes over up to as many empty levels that are spread over fewer than ten atoms.", "run_times": ["r²SCAN and HSE06 on the channel's crystal (8 atoms): 8 s on 16 vCPUs (Intel Xeon).", "melt, quench and vibrations of the glass with PET-MAD, 6 runs (108 atoms): 2,408 to 2,634 s each on 4 vCPUs (AMD EPYC).", "r²SCAN relaxation of the glass in the DFT code, 6 runs (108 atoms): 141 to 723 s each on 16 vCPUs (AMD EPYC, Intel Xeon).", "levels of the glass in the DFT code, once with HSE06 and twice with dielectric-dependent PBE0, 6 runs (108 atoms): 315 to 1,422 s each on 16 vCPUs (AMD EPYC, Intel Xeon).", "melt and quench of the insulator on the channel with PET-MAD, 10 runs (286 atoms): 1,500 to 2,604 s each on 16 vCPUs (AMD EPYC).", "r²SCAN relaxation of the stack in the DFT code, 10 runs (382 atoms): 247 to 513 s each on 16 vCPUs (AMD EPYC, Intel Xeon)."]}